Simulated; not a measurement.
{"reaction": "Y(MeCp)3 + NH3 → Y(MeCp)2(NH2) + MeCpH", "what": "Exchange of MeCp in tris(methylcyclopentadienyl)yttrium with NH3, in the gas", "ligands": {"MeCp": "methylcyclopentadienyl", "NH2": "amido"}, "about": "Each species is calculated as one uncharged molecule in vacuum, in its lowest form found, whatever its form in a real solid, liquid or vapour. Molecules are chosen to fill series, and some have never been made.", "series": ["Exchange of X in YX3 with NH3, in the gas", "Exchange of MeCp in Y(MeCp)3 with a co-reactant, in the gas"], "method": {"program": "The DFT code, in Gaussian basis sets, with all electrons and scalar relativity (X2C).", "structures": "Shapes, conformers and spins were searched with the learned potential OrbMol-v2. The lowest few of each spin were then relaxed in PBE0-D3(BJ), which also gave the harmonic vibrations. That used x2c-TZVPPall on C and H, and the energies' basis on other atoms.", "energies": "Single points on those structures, each with a search for lower electronic states, in x2c-TZVPPall (quadruple zeta from K on) with added diffuse functions, and with no counterpoise correction. Open shells are unrestricted, and so is a singlet where that lowers it. Each species has the spin that is lowest in ωB97M-V, which is the main method. ωB97M(2) is a double hybrid.", "CCSD(T)": "On restricted Hartree–Fock orbitals, in x2c-TZVPPall, plus MP2's change on going to x2c-QZVPPall with added diffuse functions. Hf to Hg instead have cc-pwCVTZ-PP and cc-pwCVQZ-PP, with core potentials. The valence is correlated, with any shells just under it, and the rest is frozen. It isn't extrapolated to a complete basis.", "thermal_terms": "An ideal gas at 1 bar, of rigid rotors with PBE0-D3(BJ)'s unscaled harmonic vibrations. The entropy of modes under about 100 cm⁻¹ is damped by Grimme's formula. Only one conformer counts, so entropies and free energies of floppy molecules are rough. All the methods share these terms, and the spin–orbit shift.", "charges_and_bond_orders": "Intrinsic charges and spin populations come from the DFT code's own form of intrinsic atomic orbitals, and bond orders are Wiberg–Mayer indices in similar orbitals.", "spin_orbit_coupling": "Its shift is that of self-consistent two-component PBE0, in a triple-zeta basis with spin–orbit core potentials on heavy atoms. A light degenerate radical has its first-order lowering instead, and a free F, Cl or Br atom has its hydride's shift plus that lowering (an atom's from the DFT code's built-in PBE atom)."}, "check_against_measurements": "This reaction counts as unchecked, as the check had too few cases like it. On 30 measured exchange enthalpies (nearly all the mean, per ligand, of replacing all of a centre's halides, methyls or hydrides with HF or water), ωB97M-V is off by a mean of 5 kJ/mol (11%), and passes the marks that were set beforehand.", "check_of_the_search": "Of 139 random reactions that were searched again, with 2.5 times the effort and other random starts, 0 of 263 species and 2 of 32 saddles came out over 4 kJ/mol lower. The largest fall in a barrier was 41 kJ/mol (13%). The reaction enthalpies moved by a mean of 0.1 kJ/mol (0.04%). That leaves out 1 whose repeat hadn't ended.", "products_less_reactants": {"enthalpy_at_298_K_kJ_per_mol": {"ωB97M-V": 83.1, "PBE0-D3(BJ)": 80.8, "r²SCAN-D4": 74.7, "ωB97M(2)": 85.1, "CCSD(T)": 80.2}, "agreement": "The 5 values agree on its sign. They span 10 kJ/mol, or 13% of ωB97M-V's.", "its_parts_kJ_per_mol": {"ωB97M-V electronic energy": 89.0, "spin–orbit shift": 0.0, "PBE0-D3(BJ) zero-point energy": -2.5, "heating to 298 K": -3.4}, "PBE0-D3(BJ)_entropy_at_298_K_J_per_mol_K": 48, "ωB97M-V_Gibbs_energy_at_1_bar_kJ_per_mol": {"298 K": 69, "500 K": 58, "700 K": 46}, "D3(BJ)_dispersion's_part_of_PBE0's_value_kJ_per_mol": 23.3}, "barrier": {"path": "One step, in the reactant's spin, in which one molecule of the co-reactant binds to the centre, and passes a hydrogen to the leaving ligand's donor atom. No other mechanism was searched, and one may be faster. Any complex of the two reactants isn't calculated here. Where a Lewis acid meets a base such as NH3 or H2O, the barrier from their complex can be higher by 100 kJ/mol or more.", "search": "It's the lowest found in 32 tries with the learned potential OrbMol-v2, refined in PBE0-D3(BJ). Only the potential's own saddle, which lies close by, was followed downhill to both sides.", "check_against_measurements": "This kind of step is unchecked, as the check had no such case. A check on 9 measured activation energies (of β-hydride elimination from alkyls of B, Al and Ga, and of the decay of SiH4, Si2H6 and GeH4) missed its marks, as only 5 gave a saddle in PBE0. With ωB97M-V added for such saddles, 9 of the same cases give one, and ωB97M-V is off by a mean of 10 kJ/mol (6.3%), and most on Si2H6, whose saddle lies under its products. Its changes between like molecules are 83% off, and too few are clear for a verdict.", "notes": ["In enthalpy the saddle lies below the separate products, so parting those takes more than this barrier."], "from_the_separate_reactants_to_the_saddle_without_tunnelling": {"enthalpy_at_298_K_kJ_per_mol": {"ωB97M-V": 61.0, "PBE0-D3(BJ)": 48.1, "r²SCAN-D4": 37.2, "ωB97M(2)": 63.3}, "agreement": "The 4 values agree on its sign. They span 26 kJ/mol, or 43% of ωB97M-V's.", "its_parts_kJ_per_mol": {"ωB97M-V electronic energy": 73.5, "spin–orbit shift": 0.0, "PBE0-D3(BJ) zero-point energy": -8.5, "heating to 298 K": -3.9}, "PBE0-D3(BJ)_entropy_at_298_K_J_per_mol_K": -140, "ωB97M-V_Gibbs_energy_at_1_bar_kJ_per_mol": {"298 K": 103, "500 K": 132, "700 K": 161}, "D3(BJ)_dispersion's_part_of_PBE0's_value_kJ_per_mol": -11.0}, "saddle_in_PBE0-D3(BJ)": {"imaginary_wavenumber_cm⁻¹": 726, "breaking": [{"bond": "N–H", "length_Å": 1.566, "order": 0.28}, {"bond": "Y–C", "length_Å": 3.646, "order": 0.0}], "forming": [{"bond": "C–H", "length_Å": 1.261, "order": 0.54}, {"bond": "Y–N", "length_Å": 2.267, "order": 0.65}], "moving_hydrogen's_intrinsic_charge_e": 0.25, "centre's_intrinsic_charge_e": 1.25, "atoms_Å": "Y 0.000 0.000 0.000; C -1.421 -0.637 -2.150; C -1.762 0.702 -1.858; C -3.109 1.212 -1.467; C -0.607 1.483 -2.077; C 0.436 0.635 -2.510; C -0.072 -0.677 -2.559; H -2.088 -1.484 -2.074; H -3.677 1.527 -2.347; H -3.698 0.447 -0.958; H -3.038 2.075 -0.801; H -0.543 2.554 -1.957; H 1.436 0.942 -2.777; H 0.476 -1.558 -2.861; C 0.483 2.411 0.928; C 0.103 1.678 2.075; C -1.091 1.934 2.934; C 1.106 0.716 2.306; C 2.108 0.865 1.321; C 1.726 1.920 0.472; H -0.070 3.235 0.500; H -0.911 2.777 3.607; H -1.324 1.069 3.557; H -1.978 2.171 2.343; H 1.101 -0.011 3.104; H 3.013 0.280 1.241; H 2.281 2.289 -0.378; C -0.527 -3.457 1.029; C 0.392 -3.176 2.127; C 0.079 -3.400 3.562; C 1.483 -2.539 1.609; C 1.356 -2.485 0.173; C 0.189 -3.116 -0.186; H -1.235 -4.279 1.065; H 0.898 -3.070 4.202; H -0.822 -2.854 3.860; H -0.109 -4.457 3.773; H 2.305 -2.130 2.178; H 2.104 -2.098 -0.512; H -0.178 -3.271 -1.190; N -1.739 -0.925 1.124; H -1.201 -2.396 1.116; H -1.914 -0.692 2.094; H -2.651 -1.027 0.696"}}, "rates": {"method": "Transition-state theory for this one path, with no tunnelling or recrossing, for a free precursor molecule in 100 Pa of the co-reactant. It's capped where the step or its reverse would outrun the collisions of hard spheres 5 Å across. Where the two bind by over about 90 kJ/mol, most of the precursor can be held as their complex, and reacts more slowly than this. It's the forward rate alone, in the high-pressure limit, so a small molecule at a reactor's pressure can be far slower, and a surface far faster. The rates aren't checked against measurements, and an error of 10 kJ/mol changes one 8-fold at 300 °C. The methods share their entropies, whose error can be tenfold too, and isn't in the spread.", "200 °C": {"log10_of_the_rate_per_s": {"ωB97M-V": -4.2, "PBE0-D3(BJ)": -2.7, "r²SCAN-D4": -1.5, "ωB97M(2)": -4.4}, "spread_across_methods_in_powers_of_ten": 2.9, "in_ωB97M-V": {"set_by": "the saddle", "ΔH_kJ_per_mol": 62, "log10_of_the_prefactor_of_exp(−ΔH/RT)_per_s": 2.7}}, "300 °C": {"log10_of_the_rate_per_s": {"ωB97M-V": -2.9, "PBE0-D3(BJ)": -1.7, "r²SCAN-D4": -0.8, "ωB97M(2)": -3.1}, "spread_across_methods_in_powers_of_ten": 2.4, "in_ωB97M-V": {"set_by": "the saddle", "ΔH_kJ_per_mol": 63, "log10_of_the_prefactor_of_exp(−ΔH/RT)_per_s": 2.8}}, "400 °C": {"log10_of_the_rate_per_s": {"ωB97M-V": -2.0, "PBE0-D3(BJ)": -1.0, "r²SCAN-D4": -0.2, "ωB97M(2)": -2.2}, "spread_across_methods_in_powers_of_ten": 2.0, "in_ωB97M-V": {"set_by": "the saddle", "ΔH_kJ_per_mol": 64, "log10_of_the_prefactor_of_exp(−ΔH/RT)_per_s": 2.9}}}, "species": [{"species": "Y(MeCp)3", "name": "tris(methylcyclopentadienyl)yttrium", "formula": "C18H21Y", "spin": "singlet", "starts_relaxed": {"by the learned potential": 40, "by DFT, until clearly higher": 2}, "in_PBE0-D3(BJ)": {"bonds_to_the_centre": [{"ligand": "MeCp", "count": 3, "binds": "by 5 of its 5 possible donor atoms", "distances_Å": {"Y–C": [2.645, 2.647, 2.667, 2.686, 2.708]}, "sum_of_those_bonds'_orders": 0.99, "ligand's_intrinsic_charge_e": -0.41}], "angles_degrees": {"MeCp–Y–MeCp": [120]}, "centre's_charge_e": {"intrinsic": 1.24, "Bader": 1.94}, "dipole_moment_D": 0.79, "highest_filled_level_eV": -5.45, "orbital_gap_eV": 4.28, "zero_point_energy_kJ_per_mol": 877.7, "entropy_at_298_K_J_per_mol_K": 585, "strongest_harmonic_infrared_bands_[cm⁻¹,km/mol]": [[280, 55], [333, 57], [786, 392], [861, 124], [3039, 102]], "atoms_Å": "Y 0.000 0.000 0.000; C -1.620 -0.413 -2.130; C -2.327 0.443 -1.265; C -3.621 0.150 -0.578; C -1.631 1.676 -1.240; C -0.500 1.570 -2.069; C -0.484 0.266 -2.609; H -1.893 -1.430 -2.364; H -4.471 0.452 -1.196; H -3.736 -0.916 -0.372; H -3.708 0.687 0.369; H -1.938 2.552 -0.689; H 0.225 2.345 -2.260; H 0.248 -0.128 -3.300; C 0.641 2.527 0.742; C 0.011 1.941 1.856; C -1.269 2.378 2.492; C 0.866 0.915 2.326; C 2.001 0.863 1.497; C 1.853 1.853 0.503; H 0.244 3.341 0.156; H -1.085 3.117 3.276; H -1.796 1.542 2.958; H -1.943 2.838 1.767; H 0.678 0.295 3.191; H 2.837 0.187 1.602; H 2.562 2.081 -0.280; C -0.942 -2.471 0.134; C -0.560 -2.180 1.466; C -1.477 -2.079 2.642; C 0.845 -2.101 1.486; C 1.327 -2.307 0.180; C 0.217 -2.554 -0.657; H -1.957 -2.623 -0.203; H -1.059 -1.447 3.427; H -2.451 -1.669 2.362; H -1.660 -3.063 3.083; H 1.447 -1.893 2.357; H 2.365 -2.316 -0.120; H 0.255 -2.768 -1.714"}}, {"species": "NH3", "name": "ammonia", "formula": "H3N", "smiles": "N", "spin": "singlet"}, {"species": "Y(MeCp)2(NH2)", "name": "amidobis(methylcyclopentadienyl)yttrium", "formula": "C12H16NY", "spin": "singlet", "starts_relaxed": {"by the learned potential": 32, "by DFT, until clearly higher": 3}, "in_PBE0-D3(BJ)": {"bonds_to_the_centre": [{"ligand": "MeCp", "count": 2, "binds": "by 5 of its 5 possible donor atoms", "distances_Å": {"Y–C": [2.619, 2.621, 2.634, 2.635, 2.665]}, "sum_of_those_bonds'_orders": 0.99, "ligand's_intrinsic_charge_e": -0.42}, {"ligand": "NH2", "count": 1, "distances_Å": {"Y–N": 2.152}, "bond_order": 0.99, "relaxed_force_constant_N_per_m": 226, "ligand's_intrinsic_charge_e": -0.41}], "angles_degrees": {"MeCp–Y–MeCp": [138], "MeCp–Y–N": [111]}, "centre's_charge_e": {"intrinsic": 1.25, "Bader": 1.99}, "dipole_moment_D": 0.03, "highest_filled_level_eV": -6.3, "orbital_gap_eV": 5.28, "zero_point_energy_kJ_per_mol": 649.0, "entropy_at_298_K_J_per_mol_K": 512, "strongest_harmonic_infrared_bands_[cm⁻¹,km/mol]": [[513, 98], [537, 79], [779, 221], [850, 69], [3043, 70]], "atoms_Å": "Y 0.000 0.000 0.000; C 1.574 1.487 -1.502; C 0.954 0.607 -2.414; C 0.049 0.988 -3.537; C 1.415 -0.694 -2.111; C 2.328 -0.612 -1.036; C 2.425 0.740 -0.657; H 1.435 2.560 -1.479; H 0.619 1.173 -4.452; H -0.674 0.200 -3.756; H -0.505 1.901 -3.310; H 1.136 -1.595 -2.641; H 2.863 -1.438 -0.589; H 3.051 1.138 0.130; C -0.803 -1.706 1.842; C -1.431 -0.492 2.194; C -2.900 -0.236 2.242; C -0.409 0.408 2.570; C 0.836 -0.253 2.471; C 0.592 -1.563 2.017; H -1.315 -2.602 1.519; H -3.306 -0.481 3.227; H -3.130 0.812 2.045; H -3.435 -0.844 1.510; H -0.564 1.424 2.908; H 1.802 0.169 2.707; H 1.337 -2.327 1.848; N -1.902 0.526 -0.859; H -2.805 0.487 -0.403; H -2.072 0.865 -1.797"}}, {"species": "MeCpH", "name": "1-methylcyclopentadiene", "formula": "C6H8", "smiles": "CC1=CC=CC1", "spin": "singlet"}], "run_times": ["search over shapes, conformers and spins, with the learned potential OrbMol-v2, 4 runs (4 to 40 atoms): 11 to 248 s each on 4 vCPUs (AMD EPYC, Intel Xeon).", "PBE0-D3(BJ) relaxations and vibrations, in the DFT code, 2 runs (30 to 40 atoms): 434 to 605 s each on 16 vCPUs (AMD EPYC).", "single points in four functionals, with PBE0's charges and bond orders, in the DFT code, 2 runs (30 to 40 atoms): 143 to 266 s each on 16 vCPUs (AMD EPYC).", "PBE0-D3(BJ) relaxations and vibrations, in the DFT code, 2 runs (4 to 14 atoms): 7 to 38 s each on 4 vCPUs (AMD EPYC).", "single points in four functionals, with PBE0's charges and bond orders, in the DFT code, 2 runs (4 to 14 atoms): 15 to 54 s each on 4 vCPUs (AMD EPYC).", "PBE0 single points without and with spin–orbit coupling, in the DFT code, 3 runs (30 to 44 atoms): 19 to 28 s each on 16 vCPUs (AMD EPYC).", "CCSD(T) in a triple-zeta basis, and MP2 in a quadruple-zeta one, in the DFT code, 2 runs (30 to 40 atoms): 76 to 215 s each on one H200.", "PBE0 single points without and with spin–orbit coupling, in the DFT code, 2 runs (4 to 14 atoms): 3 to 6 s each on 4 vCPUs (AMD EPYC).", "CCSD(T) in a triple-zeta basis, and MP2 in a quadruple-zeta one, in the DFT code (4 atoms): 3 s on 4 vCPUs (AMD EPYC).", "CCSD(T) in a triple-zeta basis, and MP2 in a quadruple-zeta one, in the DFT code (14 atoms): 27 s on 16 vCPUs (AMD EPYC).", "search for the saddle point, with the learned potential OrbMol-v2 (44 atoms): 1,987 s on 4 vCPUs (AMD EPYC).", "PBE0-D3(BJ) saddle search and vibrations, in the DFT code (44 atoms): 227 s on 32 vCPUs (AMD EPYC).", "single points in four functionals, with PBE0's charges and bond orders, in the DFT code (44 atoms): 193 s on 32 vCPUs (AMD EPYC)."]}